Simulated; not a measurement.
{"title": "A matched pair for the selective deposition of Ru: Ru(tmm)(CO)₃, with no inhibitor, on Ru(0001) and on H-terminated SiC", "precursor": "Ru(tmm)(CO)₃ [tricarbonyl(trimethylenemethane)ruthenium]", "co-reactant": "H₂ [hydrogen]", "series": ["Selective deposition: each precursor, with no inhibitor, on two surfaces. The first is bare Ru(0001), and the second is 4H-SiC(0001), with one H on each top Si atom", "Selective deposition: Ru(tmm)(CO)₃ [tricarbonyl(trimethylenemethane)ruthenium], with no inhibitor, on two surfaces. The first is bare Ru(0001), and the second is each member in turn"], "method": "Plane-wave PAW DFT, on periodic slabs. Learned potentials quenched any glass and proposed the poses and paths, and r²SCAN+rVV10 refined the lowest, so it gives the structures, bond lengths and charges. The other functionals' energies are single points on those structures, with hybrids only where the slab has a gap. A lower pose or path may exist, and only a few sorts of first reaction were searched.", "known_errors": "Such calculations failed our test of whether they predict a measured selectivity. A kinetic rule, which we fixed beforehand, turned their energies into a call of growth on one surface, on the other, or with no selectivity. It was right for 22 of 50 published cases (44%), where always saying “no selectivity” is right for 25. Of the 25 selective cases it got 6 and had 3 backwards, and it called 9 of the other 25 selective. Where all the functionals agreed it was right for 19 of 38. On 24 further cases it got 11, as does that same guess. This tests the slabs, the energies and that rule together, and says nothing of any one energy's accuracy. The simpler comparisons of rates that are given here weren't tested themselves, and neither they nor the methods' agreement should be read as a forecast of whether or where a film grows. Each surface is one small, ideal patch, which is taken to stay as it is. A rate is that of the most reactive site that was found, however scarce, so a face with few such sites can seem as reactive as one with many. Steps, grain boundaries, dirt, later reactions, the precursor's decomposition in the gas and the growth of nuclei are left out, so a ratio of first steps' rates isn't a film's selectivity. This method's transition states missed our check against measurements: r²SCAN+rVV10 put 18 of 19, mostly of small molecules on silicon and metals, lower against the gas than experiments do, and was off by 0.38 eV on average (76% of their mean size, or 3.7 decades in a rate at 250 °C), and rev-vdW-DF2 by 0.30 eV (59%). A second check judged r²SCAN+rVV10's mean errors by pass marks that we fixed beforehand. Its measurements are mostly of small molecules, and its desorptions mostly of weakly bound ones, near 200 K. The 55 free-energy barriers to desorption from metals were 22% off, mostly too high, which passes, but is no better than guessing one value for all (rev-vdW-DF2 was 30% off, mostly too low, and misses). Without Au and Ag r²SCAN+rVV10's error is 32%, which would miss. The 31 on bare oxides and graphite were 18% off, which passes (rev-vdW-DF2 was 29% off, and misses). The 20 prefactors of desorption were 1.5 decades off, mostly too high, which only just passes, but is no better than guessing one value for all. The 16 free-energy barriers to a first reaction on metals were 26% off, mostly too low, which misses (rev-vdW-DF2 was 26% off, mostly too low, and misses). The 14 free-energy barriers to a layer's decomposition on metals were 51% off, mostly too high, which misses, and is no better than guessing one value for all (rev-vdW-DF2 was 50% off, and misses). The worst was four times too high, in a perfect layer that left its fragments no free site, and 3 more layers gave no value. The 10 chances that a precursor reacts at a collision were 4.2 decades off, too high in 8, which misses, and is no better than guessing one value for all (rev-vdW-DF2 was 4.0 decades off, too high in 8, and misses). About half of those references are our estimates from the dose that saturates a face, whereas the calculation is for its best site. The 12 chances that H₂ or CH₄ reacts at a collision with a metal were 1.6 decades off, too high in 12, which passes (rev-vdW-DF2 was 1.0 decades off, too high in 10, and passes). The 43 full layers' densities were 27% off, which misses. On metals the outcome was right for 42 of 43 molecules that react on heating, and 18 of 27 that leave whole, which misses. Another 5 of its slowest cases hadn't ended. No rate was checked for a precursor of Mo, Ru or Hf, on a native oxide, or for any precursor on a layer.", "definitions": "Energies are electronic ones, in eV, with no zero-point term. A binding energy, a top and a reaction energy count from the surface and the molecule apart, and are negative where they lie lower. A reaction's top is its highest saddle, or what stands in for one, and its products may lie higher still. Its barrier is that top above the whole molecule's bound state, as it's given. No barrier was searched between that state and the gas or a path's start, so the desorption barrier is taken as the binding's size. A reaction's values are those of the site where its path was followed, and its product may lie lower at another. A table of the fastest reaction's rates takes each method's own fastest at each temperature. A star marks what is bound to the surface, and ·H a molecule or ligand that has taken up a hydrogen.", "rates": {"about": "Rates are by transition-state theory, from each named method's energies on r²SCAN+rVV10's structures, with a value for each temperature. The spread is the range of the methods' logarithms. rev-vdW-DF2 and optB88-vdW are close kin, so their agreement shows little. Gases are ideal, with their translation, rigid rotation, symmetry number and spin. Calculated vibrations are r²SCAN+rVV10's harmonic ones, of the whole molecule and of the surface's light atoms that it engages. A small imaginary one counts as real, and any under 50 cm⁻¹ is raised to that. Estimated vibrations come from a rule of ours, which turns a gas's rigid motions into soft vibrations and is fitted to calculated ones, so their prefactors are only typical ones. On 919 calculated states, most of them outside that fit, it misses the free energy's thermal part by 12% on average (about 13-fold in a rate at 280 °C), and by far more with bulky ligands, so it's shifted to match a like calculated state where there is one. Every site is taken to cover 0.2 nm², to match the calculated one, to ignore its neighbours and to trap each molecule that strikes it while it's empty. Desorption follows from that by detailed balance. “At once” marks a constant over kT/h, about 10¹³ s⁻¹, where this theory fails and no spread is given. A reaction's rate is how fast an unreacted site is converted for good, if that were its only reaction. A product can fall back until its by-product leaves, or until a further step uses it up, which is assumed to take a second. Only the time that a site spends unreacted is counted, so a rate can exceed that step's. An H atom that splits off an arriving molecule on a metal is assumed not to return. The rate includes the wait for a molecule, so it can't exceed the collisions, and methods that all reach that limit may still differ on the barrier. Tunnelling, other conformers and a weakly bound molecule's free gliding are left out, so the spread isn't the whole error. These are single steps on an ideal face, and not rates of growth.", "celsius": [150, 250, 350], "pressures_Pa": {"precursor": 10, "co-reactant": 100}}, "surfaces": {"Ru(0001)": {"is": "bare Ru(0001)", "work_function_eV": {"r²SCAN+rVV10": 5.15}}, "H-terminated SiC": {"is": "4H-SiC(0001), with one H on each top Si atom", "note": "It ends on a hexagonally stacked bilayer, which is one of this polytype's two sorts of terrace.", "slab's_band_edges_from_the_vacuum_eV": {"r²SCAN+rVV10": {"highest_filled": -6.14, "lowest_empty": -3.3}, "HSE06-D3(BJ)": {"highest_filled": -6.51, "lowest_empty": -3.08}}}}, "precursor_on_the_clean_surfaces": {"Ru(0001)": {"cell": "1.01 nm², 64 atoms before the gas, 3×3 k-points and 540 eV", "doubts": ["Some of these results are doubtful; see the notes after them."], "whole_molecule": {"held_by": "10 bonds between its C and the face's Ru, 3 bonds between its Ru and the face's Ru and 1 bond between its O and the face's Ru", "shortest_distances_Å": {"its C to the face's Ru": 2.0, "its Ru to the face's Ru": 2.66, "its O to the face's Ru": 2.19}, "its_most_stretched_bond": "Ru–C, by 61%", "bader_charge_of_the_bound_molecule_e": -1.39, "binding_energy_eV": {"r²SCAN+rVV10": -4.17, "rev-vdW-DF2": -3.54, "optB88-vdW": -3.2, "spread": "0.97 eV (23%)"}, "vibrations": "calculated", "desorption": {"log10_prefactor_per_second_at_250_C": 18.9, "log10_rate_constant_per_second": {"r²SCAN+rVV10": [-32.3, -22.5, -15.8], "rev-vdW-DF2": [-24.7, -16.3, -10.7], "optB88-vdW": [-20.7, -13.1, -8.0], "spread": [11.6, 9.4, 7.8]}}}, "fastest_reaction_by_r²SCAN+rVV10_at_250_C": {"equation": "Ru(tmm)(CO)₃ → C₇H₅O₃Ru* + H*, by C–H scission", "doubts": ["Its top is the highest structure on the lowest way through all that DFT's search calculated, and may be no true saddle.", "Some of these results are doubtful; see the notes after them."], "sort": "scission of one of its C–H bonds", "lengths_at_its_top_Å": {"C–H, parting": 1.57}, "bader_charge_of_the_gas's_atoms_at_its_end_e": -1.74, "barrier_eV": {"r²SCAN+rVV10": 0.26, "rev-vdW-DF2": 0.26, "optB88-vdW": 0.31, "spread": "0.05 eV (19%)"}, "top_eV": {"r²SCAN+rVV10": -3.91, "rev-vdW-DF2": -3.27, "optB88-vdW": -2.89, "spread": "1.02 eV (26%)"}, "reaction_energy_eV": {"r²SCAN+rVV10": -4.55, "rev-vdW-DF2": -3.88, "optB88-vdW": -3.49, "spread": "1.06 eV (23%)"}, "vibrations": "calculated", "log10_prefactor_per_second_at_250_C": 13.1, "notes_on_the_results": {"doubts": ["An approximate top stands in for its transition state, so its rate is rough."]}}, "log10_rate_of_the_fastest_reaction_per_site_per_second": {"r²SCAN+rVV10": [4.2, 4.2, 4.1], "rev-vdW-DF2": [4.2, 4.2, 4.1], "optB88-vdW": [4.2, 4.2, 4.1], "spread": [0.0, 0.0, 0.0]}, "other_reactions": [{"equation": "Ru(tmm)(CO)₃ → Ru(tmm)(CO)₂* + CO*", "doubts": ["Some of these results are doubtful; see the notes after them."], "r²SCAN+rVV10": {"top_eV": -3.94, "reaction_energy_eV": -4.26}, "notes_on_the_results": {"doubts": ["At 250 °C its product mostly falls back.", "Its top has no imaginary vibration among the atoms that were moved, so it's very flat, or needs more of the face to move.", "Its reaction energy is that of a lower form of the product, to which no way was calculated."]}}], "notes_on_the_results": {"doubts": ["The bound molecule has a bond far longer than in the gas (Ru–C, by 61%), so it's only loosely called whole. Its binding, and the barriers that count from it, are those of a molecule that has already opened or partly come apart."]}}, "H-terminated SiC": {"cell": "0.98 nm², 120 atoms before the gas, 1×1 k-points and 540 eV", "whole_molecule": {"held_by": "no bond or hydrogen bond, going by distances", "shortest_distances_Å": {"its O to the face's H": 2.75}, "bader_charge_of_the_bound_molecule_e": -0.02, "binding_energy_eV": {"r²SCAN+rVV10": -0.34, "rev-vdW-DF2": -0.31, "optB88-vdW": -0.46, "HSE06-D3(BJ)": -0.45, "ωB97M-V": -0.42, "spread": "0.15 eV (44%)"}, "vibrations": "calculated", "desorption": {"log10_rate_constant_per_second": {"r²SCAN+rVV10": ["at once", "at once", "at once"], "rev-vdW-DF2": ["at once", "at once", "at once"], "optB88-vdW": [12.6, "at once", "at once"], "HSE06-D3(BJ)": [12.6, "at once", "at once"], "ωB97M-V": ["at once", "at once", "at once"]}}}, "fastest_reaction_by_r²SCAN+rVV10_at_250_C": {"equation": "Ru(tmm)(CO)₃ → Ru(tmm)(CO)₂* + CO", "sort": "loss of its CO to the gas", "lengths_at_its_top_Å": {"Ru–C, parting": 3.22}, "barrier_eV": {"r²SCAN+rVV10": 1.95, "rev-vdW-DF2": 1.9, "optB88-vdW": 1.79, "HSE06-D3(BJ)": 1.9, "ωB97M-V": 2.08, "spread": "0.29 eV (15%)"}, "top_eV": {"r²SCAN+rVV10": 1.61, "rev-vdW-DF2": 1.59, "optB88-vdW": 1.33, "HSE06-D3(BJ)": 1.45, "ωB97M-V": 1.66, "spread": "0.33 eV (20%)"}, "reaction_energy_with_the_by_product_in_the_gas_eV": {"r²SCAN+rVV10": 1.19, "rev-vdW-DF2": 1.18, "optB88-vdW": 0.98, "HSE06-D3(BJ)": 0.92, "ωB97M-V": 0.81, "spread": "0.38 eV (32%)"}, "desorption_barrier_of_the_by_product_eV": {"r²SCAN+rVV10": 0.13, "rev-vdW-DF2": 0.14, "optB88-vdW": 0.2, "HSE06-D3(BJ)": 0.17, "ωB97M-V": 0.15, "spread": "0.07 eV (54%)"}, "vibrations": "calculated", "log10_prefactor_per_second_at_250_C": 14.1}, "log10_rate_of_the_fastest_reaction_per_site_per_second": {"r²SCAN+rVV10": [-18.7, -14.9, -12.3], "rev-vdW-DF2": [-18.4, -14.7, -12.1], "optB88-vdW": [-15.4, -12.2, -10.0], "HSE06-D3(BJ)": [-16.8, -13.3, -11.0], "ωB97M-V": [-19.3, -15.4, -12.7], "spread": [3.9, 3.2, 2.7]}, "other_reactions": [{"equation": "Si–H* + Ru(tmm)(CO)₃ → Si–Ru(CO)₃(tmm·H)*", "r²SCAN+rVV10": {"top_eV": 1.8, "reaction_energy_eV": -0.01}}]}}, "co_reactant_on_the_clean_surface": {"Ru(0001)": {"cell": "1.01 nm², 64 atoms before the gas, 3×3 k-points and 510 eV", "doubts": ["Some of these results are doubtful; see the notes after them."], "whole_molecule": {"held_by": "2 bonds between its H and the face's Ru", "shortest_distances_Å": {"its H to the face's Ru": 1.7}, "its_most_stretched_bond": "H–H, by 28%", "bader_charge_of_the_bound_molecule_e": -0.07, "binding_energy_eV": {"r²SCAN+rVV10": -0.68, "rev-vdW-DF2": -0.51, "optB88-vdW": -0.43, "spread": "0.25 eV (37%)"}, "vibrations": "calculated", "desorption": {"log10_prefactor_per_second_at_250_C": 14.7, "log10_rate_constant_per_second": {"r²SCAN+rVV10": [7.1, 8.5, 9.5], "rev-vdW-DF2": [9.1, 10.2, 10.9], "optB88-vdW": [10.1, 11.0, 11.6], "spread": [3.0, 2.5, 2.1]}}}, "fastest_reaction_by_r²SCAN+rVV10_at_250_C": {"equation": "H₂ → H* + H*", "doubts": ["Some of these results are doubtful; see the notes after them."], "sort": "scission of its H–H bond", "lengths_at_its_top_Å": {"H–H, parting": 1.17}, "bader_charge_of_the_gas's_atoms_at_its_end_e": -0.56, "barrier_eV": {"r²SCAN+rVV10": 0.02, "rev-vdW-DF2": 0.03, "optB88-vdW": 0.04, "spread": "0.02 eV"}, "top_eV": {"r²SCAN+rVV10": -0.66, "rev-vdW-DF2": -0.48, "optB88-vdW": -0.38, "spread": "0.28 eV (42%)"}, "reaction_energy_eV": {"r²SCAN+rVV10": -1.38, "rev-vdW-DF2": -1.17, "optB88-vdW": -1.04, "spread": "0.34 eV (25%)"}, "vibrations": "calculated", "notes_on_the_results": {"doubts": ["By r²SCAN+rVV10 at 250 °C its H could return within a second, so its rate holds only if that H is carried off."]}}, "log10_rate_of_the_fastest_reaction_per_site_per_second": {"r²SCAN+rVV10": [6.3, 6.2, 6.2], "rev-vdW-DF2": [6.3, 6.2, 6.2], "optB88-vdW": [6.3, 6.2, 6.2], "spread": [0.0, 0.0, 0.0]}, "notes_on_the_results": {"doubts": ["The bound molecule has a bond far longer than in the gas (H–H, by 28%), so it's only loosely called whole."]}}}, "comparison": {"about": "These are calculated steps on ideal slabs, and no forecast of whether or where a film grows, even where the methods agree. A rule that we built on such steps called 22 of 50 published cases of selective deposition rightly (44%), where always saying “no selectivity” gets 25. What follows comes from the same states as the rates above. The precursor's uptake is how often an empty site gains it for at least a second. Where the bound molecule stays that long, every collision is assumed to count, less any that a calculated saddle before that state turns back. Otherwise it's the collisions times the chance of its likeliest reaction that leaves its central atom there. It has a range where a product can fall back or carry that atom off, or where the whole molecule, if it ignored its neighbours, would fill most sites but leaves within a second, as the further step that uses that state up takes a second or no time. Where r²SCAN+rVV10 has a by-product leave within that second, its calculated exit is the further step, and gives no range.", "log10_of_the_precursor's_uptake_on_Ru(0001)_over_that_on_H-terminated SiC": {"r²SCAN+rVV10": [22.9, 19.1, 16.4], "rev-vdW-DF2": [22.7, 18.9, 16.2], "optB88-vdW": [19.6, 16.4, 14.2], "spread": [3.3, 2.7, 2.2]}, "at_250_C": "By r²SCAN+rVV10, on Ru(0001) the precursor binds by 4.2 eV and stays, and is assumed to be taken up at every collision, which is an upper limit, as any barrier on its way in is left out. On Ru(0001) its bound state already has a bond far longer than in the gas, and so is partly reacted. On H-terminated SiC the precursor is taken up by reacting (Ru(tmm)(CO)₃ → Ru(tmm)(CO)₂* + CO), at under 10^-10 s⁻¹. Its calculated uptake is at least tenfold faster on Ru(0001) by all 3 methods."}}